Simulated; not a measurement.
{"formula": "Sr(SCN)2", "space_group": "C2/c", "property": "lattice thermal conductivity", "of": {"temperature_K": 300}, "method": {"name": "the phonons' Boltzmann equation with three-phonon, four-phonon and isotope scattering, and wave-like tunnelling between branches, on forces from r²SCAN", "program": "The DFT code, phono3py 4.13 and FourPhonon 1.3, with our own scripts for the force constants", "known_error": "In our tests near 300 K, some in PBEsol, crystals that were too anharmonic for this method or had imaginary modes came out at 0.3 to 4 times the measured value."}, "notes": ["Wavevectors q are in the reciprocal axes of the conventional cell.", "The remaining notes are on the crystal's structure and ground state.", "The gap in r²SCAN is typically 20 to 30% too narrow, by our tests."], "caution": "Some of these results are doubtful; see the notes after them.", "structure": {"cell": {"a": 10.012, "b": 6.613, "c": 8.127, "beta": 90.42}, "sites": [["Sr", "4e", 0, 0.095, 0.25], ["C", "8f", 0.1182, 0.3594, 0.8957], ["N", "8f", 0.0592, 0.2187, 0.9467], ["S", "8f", 0.2012, 0.4502, 0.3228]], "relaxed_in": "r²SCAN", "starting_structure": "a measured one from the Crystallography Open Database"}, "values": {"conductivity_W_per_m_K": null}, "ground_state": {"method": "r²SCAN", "program": "dft", "energy_above_hull_meV_per_atom": 144, "magnetic_order": "none"}, "notes_on_the_results": {"notes": ["The conductivity isn't settled, since the calculation gives its phonons a mean width of 13.6% of their frequencies, which is too wide for the method, whose limit is 8%. That width may be the method's error, since the crystal has stiff bonds, with phonons up to 2130 cm⁻¹, and where such bonds swing, as in a molecular ion, this method can overstate four-phonon scattering. Without four-phonon scattering, whose calculated rates are unsure once they are so high, the mean width would be 2.2%. The fitted force constants give no imaginary phonon.", "The solution itself came to 0.87 W/(m K), as a mean over directions. That and the figures below may be far off, and count as no values. In our tests, crystals that were too anharmonic mostly came out at 0.4 to 0.9 times their measured conductivities, but CuI at 4 times. The force constants were fitted to the forces in 100 randomly displaced supercells, with Born charges found by perturbation theory with r²SCAN.", "By direction, the solution came to 0.80 W/(m K) along a, 0.90 along b and 0.91 along c, and its principal values are 0.63, 0.90 and 1.08. The lowest lies 38° from the normal to b and c.", "The heat capacity is 1.61 MJ/(m³ K). In displacements as large as classical thermal motion's, the cubic forces are 17% of the harmonic ones. The strongest bonds set that figure, which says little of a loosely held atom. Over all the modes, most of which carry little heat, the phonons' widths are on average 13.6% of their frequencies, and would be 2.2% without four-phonon scattering. Four-phonon collisions make 45% of the scattering of those that carry the heat.", "Half of the heat is carried by phonons below 37 cm⁻¹, and nine tenths below 129, in a spectrum that reaches 2130 and whose widest gap runs from 814 to 2085. Half is carried by free paths of over 9.6 nm, in modes that hold 0.70% of the heat capacity. Half is carried by phonons that are faster than 2.3 km/s, and half by those that live longer than 3.7 ps. These medians follow whichever modes still carry the heat, so more scattering can raise them.", "By frequency, in steps of 20 cm⁻¹ from zero, the shares of the heat are 15, 40, 14, 4, 8, 6, 7 and 3%, with 4% above 160. By branch, counted from the lowest at each wavevector, the first 6 carry 27, 27, 14, 1, 2 and 1%, and the other 36 together 27%.", "These are the 8 modes with the largest shares of the heat on this mesh of 630 wavevectors, each with its number of equivalent wavevectors, its frequency, speed and lifetime, and their joint share: branch 1 at q = (0, 0, 1/7), ×2, 12 cm⁻¹, 2.3 km/s, 50 ps, 4.0%; branch 3 at q = (1/5, 0, 0), ×2, 27 cm⁻¹, 4.2 km/s, 8.9 ps, 2.9%; branch 2 at q = (0, 0, 1/7), ×2, 16 cm⁻¹, 2.8 km/s, 23 ps, 2.9%; branch 1 at q = (0, 1/9, 1/7), ×4, 20 cm⁻¹, 2.6 km/s, 12 ps, 2.3%; branch 3 at q = (0, 0, 1/7), ×2, 27 cm⁻¹, 4.4 km/s, 6.8 ps, 2.1%; branch 2 at q = (0, 1/9, 0), ×2, 19 cm⁻¹, 3.2 km/s, 13 ps, 1.9%; branch 2 at q = (1/5, 0, 0), ×2, 20 cm⁻¹, 3.1 km/s, 11 ps, 1.9%; branch 1 at q = (1/5, 0, 0), ×2, 13 cm⁻¹, 1.9 km/s, 28 ps, 1.9%. The modes nearest Γ also stand for the longer waves that the mesh misses, so their shares, and those of the lowest frequencies, depend on the mesh. The four-phonon rates are sampled at random, so the lifetime and share of a mode that is scattered mostly that way can be far off.", "It would be 102% higher without four-phonon scattering, the same with one isotope of each element, and the same by relaxation times, which treat every collision as resisting the flow. The rise without four-phonon scattering is more than those collisions' share suggests, partly since it rests on modes with little other scattering, which are sampled coarsely. Tunnelling between modes gives 36% of it, or 0.31 W/(m K), which is left out of the shares of the heat above. Our own correction for the longest sound waves, which phono3py's mesh samples poorly, gives 10% of the conductivity. In grains of 100 nm, whose walls scatter every phonon, it is 0.78 W/(m K), or 90% as much. Of the heat in those grains, tunnelling aside, half is carried below 41 cm⁻¹ and nine tenths below 133, and the lowest three branches carry 63%. With the bulk crystal's tunnelling, the conductivity within such a grain is 0.72 W/(m K) along a, 0.84 along b and 0.80 along c. Tunnelling isn't calculated again for the mean values without four-phonon scattering, with one isotope of each element and in grains, but is held at 0.31 W/(m K).", "By the fitted force constants, the lowest optical mode at Γ is 53 cm⁻¹, moving the atoms mostly along a, with 76% of its kinetic energy on Sr and 21% on S; and the lowest mode of the waves that double the cell, at q = (0, 0, 1/2), is 39 cm⁻¹, moving the atoms mostly along a, with 59% of its kinetic energy on Sr and 27% on S. Under 40 cm⁻¹ the fit can be off by tens of cm⁻¹, and can hide a weak instability.", "At 300 K its phonons are strongly damped. Heat then also shifts their frequencies, which is left out, and can change the value by a third or more. The widths and the four-phonon share may be too high, and the conductivity too low, since the crystal has stiff bonds, with phonons up to 2130 cm⁻¹, and where such bonds swing, as in a molecular ion, this method can overstate four-phonon scattering.", "A separate calculation of its harmonic spectrum, by frozen waves, found no imaginary mode at its own wavevectors."]}, "run_times": {"this_property": ["Drawing of randomly displaced supercells: 1 s on 4 vCPUs (Intel Xeon).", "r²SCAN single point, 42 runs: from 8 s to 19 s (both of those: 70 atoms, 4 k-points) on 16 vCPUs (AMD EPYC), summing to 8.1 min.", "r²SCAN single point, 62 runs: from 15 s (42 atoms, 4 k-points) to 31 s (42 atoms, 2×2×2 k-mesh) on 4 vCPUs (AMD EPYC), summing to 22 min.", "r²SCAN DFPT permittivity and Born charges with their ground state (14 atoms, 45 k-points, further k-points of its own for the field's response): 9 s on 16 vCPUs (AMD EPYC).", "phono3py and FourPhonon, phonon Boltzmann transport with three-phonon scattering and randomly sampled four-phonon processes, after a fit of force constants to given forces (14 atoms, 630 three-phonon q-points): 5.3 min on 16 vCPUs (Intel Xeon).", "Together these used 5.1 vCPU-hours."]}}